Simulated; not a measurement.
{"what": "Modifying a surface, as before an etch: added Cl, on bare Ge(111), with adatoms and rest atoms (2×2)", "coverage": "8 Cl atoms in the cell, which is 4.8 per nm², or 2/3 for each (1×1) cell of the unreconstructed face", "series": "The coverage changes, through 2, 4, 6, 8, 12, 16, 18 and 24 in the cell.", "method": "Plane-wave PAW DFT in our DFT code, with a smooth cutoff centred on 570 eV, a Γ-centred 3×3 mesh, a dipole correction, and Gaussian smearing of 0.02 eV, extrapolated to zero. Slabs and gases were relaxed in r²SCAN+rVV10. RPBE, rev-vdW-DF2 and HSE06 are single points on the r²SCAN+rVV10 structures and lattice, and of those only rev-vdW-DF2 has dispersion. The cell keeps the untreated lattice, so a modified layer can be strained. Energies have no zero-point, thermal or spin–orbit terms, and none is a barrier. Each slab's energy had a search for lower electronic states, spin-polarised ones included (a lighter one in HSE06). Each gas is the lowest of a few shapes, in each functional's own lowest spin, which needn't be the measured ground state.", "starting_surface": "Ge₇₅H₁₂, over 166.3 Å². The slab was cut from the bulk crystal, with 3 bilayers, adatoms on T4 sites and an H-capped back. The lowest bilayer and its H are held. The (2×2) pattern is a model of the real face's larger c(2×8) reconstruction.", "search": "Basin hopping with short anneals, on the learned potentials PET-MAD-XS and PET-MAD-S (1.6), which have no spin, tried 5,947 structures, with the added atoms on the surface, in its bonds and beneath it. From the lowest, 400 more were tried on another learned potential. The lowest structures on like materials were also tried here, first on a learned potential. The surface's own atoms could move, but none was added or lost. A structure didn't count if a molecule had come off, if two like added atoms had bonded, if one lay among the held atoms, or if it stood over 6 Å above the starting top. DFT calculated 20 of them and relaxed 9, with PET-MAD-S choosing the optimiser's steps. The lowest in this cell needn't be the real surface's form, nor one that it can reach.", "known_errors": "This kind's check against measurements passed for structures, and missed for energies and levels. In r²SCAN+rVV10, 25 bond lengths of adatoms on metals, Si and Ge were off by a mean 1.3% (0.03 Å), and the commonest site was right in all 30 layers, though for I on Ni(100) the lowest structure was a rebuilt one, and not the measured overlayer. It overbound H, O, Cl and I on metals by a mean 12% of the bond to the free atom (0.41 eV in 14 cases, against a mark of 8%), and by 28% in the four with a halogen. On those 14, rev-vdW-DF2 erred by 12% and RPBE by 5%. They take the lowest calculated coverage, which can be below the measured one. In r²SCAN+rVV10, eight changes of a work function, ionisation energy or electron affinity were off by a mean 38% (0.51 eV, against a mark of 25%), and 11 of 12 measured signs were right. The largest error was 87% (2.6 eV), for O on diamond, where the search found a rebuilt layer that the real surface needn't have. No binding energy was checked on a semiconductor. Against nine measured enthalpies of reactions among main-group gases, the bare electronic energies were off by a mean 2% (0.16 eV) in r²SCAN+rVV10, 8% in RPBE, 5% in rev-vdW-DF2 and 2% in HSE06. Against four of tungsten's fluorides, which also lack spin–orbit coupling, r²SCAN+rVV10 overbound by a mean 7% (0.9 eV). Removal energies haven't been checked against measurements, and aren't etch rates. They can jump by several eV between coverages, with how well the hole heals. Of about 1,600 whose remaining atoms another calculation also reached, a fifth were over 10% lower with the rest in its lowest known form. RPBE's removal energies can be far below the others'. In one test each on Si, TiN and HfO₂, relaxing the slabs in RPBE at its own volume raised them by 1, 5 and 19% (up to 0.65 eV), which closed under a fifth of that difference. A second search, twice as hard and from another seed, ended over 0.05 eV a cell above or below the first in 3 of 78 plain overlayers, and in 33 of 76 rebuilt layers. Those 33 differed by a median 3% of the mean reaction energy (0.04 eV), and four by over 10%. On the same structures and one k-point, VASP differed from our DFT code by a mean 0.7% in both 173 reaction energies (0.01 eV) and 100 removal energies (0.03 eV). Lower structures can still have been missed. A rebuilt layer's shift of levels depends on the structure that its search ended in, which all the methods share. In 76 such layers a second search moved it by a mean 22% (0.24 eV) in r²SCAN+rVV10, and by up to 2 eV, with a change of sign. It moved 78 plain overlayers' shifts by a mean 4%, and seven of those by 0.05 to 0.5 eV.", "lowest_structure_in_r²SCAN+rVV10": "Back bonds broken in the cell: 8. Added atoms that lie beneath a neighbour: 0. Atoms other than H, N, O, S and halogens that lie over 1.2 Å from the starting places that they best match: 2 Ge (up to 6.5 Å). New bonds among the surface's own atoms: 4 Ge–Ge.", "reaction_energies_eV (negative is downhill)": [{"reaction": "1/2 Cl₂(g) → Cl(surface)", "mean_from_the_starting_surface": {"r²SCAN+rVV10": -2.24, "RPBE": -1.73, "rev-vdW-DF2": -1.98, "HSE06": -2.06}, "methods_on_its_sign": "they agree", "mean_from_6_to_8_in_the_cell": {"r²SCAN+rVV10": -2.31, "RPBE": -1.76, "rev-vdW-DF2": -2.02, "HSE06": -2.12}}, {"reaction": "Cl(g) → Cl(surface)", "mean_from_the_starting_surface": {"r²SCAN+rVV10": -3.55, "RPBE": -3.03, "rev-vdW-DF2": -3.4, "HSE06": -3.36}, "methods_on_its_sign": "they agree"}, {"reaction": "HCl(g) → Cl(surface) + 1/2 H₂(g)", "mean_from_the_starting_surface": {"r²SCAN+rVV10": -1.28, "RPBE": -0.83, "rev-vdW-DF2": -1.12, "HSE06": -1.08}, "methods_on_its_sign": "they agree"}], "taking_off_an_atom": {"about": "The energy to take one atom of the surface into the gas, alone or with ligands from within 5 Å. PET-MAD-S ranked up to 12 unlike atoms that have enough within that reach, mostly with only their own and the nearest others, and DFT relaxed what the easiest of those left behind. That had no further search, so each value is an upper bound on its reaction's energy in this cell. A lone atom was taken from a modified site. Bonds and moves are net changes, since a like atom can drop into the hole. Only these products were tried.", "from_this_surface": [{"leaves_as": "GeCl(g)", "its_unpaired_electrons_in_r²SCAN+rVV10": 1, "energy_eV": {"r²SCAN+rVV10": 3.3, "RPBE": 2.18, "rev-vdW-DF2": 2.7, "HSE06": 3.12}, "methods_on_the_sign": "they agree", "bonds_cut": {"Ge–Ge": 2, "Ge–Cl": 1}, "net_bonds_gained_by_the_rest": {"Ge–Cl": 1}, "its_ligands": "It had 1 of its 1 ligand already. For this product no atom was tried with its neighbours' ligands, which could cost less.", "atoms_tried": 7, "largest_move_of_the_rest_Å": 0.78, "doubts": ["Some of these results are doubtful; see the notes after them."], "notes_on_the_results": {"doubts": ["It has little or no gap in r²SCAN+rVV10, and the mesh was chosen for a slab with one."]}}, {"leaves_as": "GeCl₂(g)", "its_unpaired_electrons_in_r²SCAN+rVV10": 0, "energy_eV": {"r²SCAN+rVV10": 2.69, "RPBE": 1.38, "rev-vdW-DF2": 2.07, "HSE06": 2.2}, "methods_on_the_sign": "they agree", "bonds_cut": {"Ge–Ge": 2, "Ge–Cl": 1}, "net_bonds_gained_by_the_rest": {"Ge–Cl": 1}, "its_ligands": "It had 2 of its 2 ligands already.", "atoms_tried": 12, "largest_move_of_the_rest_Å": 0.78}, {"leaves_as": "GeCl₄(g)", "its_unpaired_electrons_in_r²SCAN+rVV10": 0, "energy_eV": {"r²SCAN+rVV10": 3.97, "RPBE": 2.11, "rev-vdW-DF2": 3.19, "HSE06": 3.59}, "methods_on_the_sign": "they agree", "bonds_cut": {"Ge–Ge": 3, "Ge–Cl": 5}, "net_bonds_gained_by_the_rest": {"Ge–Ge": 4}, "its_ligands": "It had none of its 4 ligands, and took 4 from other atoms.", "atoms_tried": 11, "largest_move_of_the_rest_Å": 1.43, "doubts": ["Some of these results are doubtful; see the notes after them."], "with_the_rest_in_its_lowest_known_form": {"about": "Another calculation reached a lower structure of the remaining atoms, by taking GeCl₂ off the surface with added Cl (6 in the cell). Getting there from this one may take several hops, which weren't calculated.", "energy_eV": {"r²SCAN+rVV10": 3.66, "RPBE": 2.03, "rev-vdW-DF2": 3.08, "HSE06": 3.03}}, "notes_on_the_results": {"doubts": ["It has little or no gap in r²SCAN+rVV10, and the mesh was chosen for a slab with one."]}}], "from_the_starting_surface": [{"leaves_as": "Ge(g)", "its_unpaired_electrons_in_r²SCAN+rVV10": 2, "energy_eV": {"r²SCAN+rVV10": 4.41, "RPBE": 3.93, "rev-vdW-DF2": 4.42, "HSE06": 4.14}, "methods_on_the_sign": "they agree", "bonds_cut": {"Ge–Ge": 4}, "atoms_tried": 5, "largest_move_of_the_rest_Å": 0.51}]}, "the_modified_layer": {"about": "All in r²SCAN+rVV10, as means over each group. For the surface's own atoms, two numbers are the values before and after the modification. Bonds are judged by distance. A back bond joins two of the starting surface's atoms, other than H and terminal groups, and counts as broken once it's 25% longer or another atom has gone into it. ICOHP (more negative for a stronger covalent bond, and not a bond energy) and the bond order ICOBI come from our DFT code's own, still provisional projection, and compare only between bonds of the same elements. Bader's charges are left out where their basins are in doubt. Löwdin's depend on the projection, and show only trends.", "added_atoms": [{"atoms": "7 Cl, bonded to 1 Ge", "height_over_those_Å": 2.11, "Bader_charge_e": -0.54, "Löwdin_charge_e": -0.22, "Cl–Ge": {"length_Å": 2.173, "ICOHP_eV": -6.22, "ICOBI": 0.89}}, {"atoms": "1 Cl, bonded to 2 Ge", "height_over_those_Å": 1.05, "Bader_charge_e": -0.53, "Löwdin_charge_e": -0.14, "Cl–Ge": {"length_Å": 2.458, "range_Å": [2.34, 2.57], "ICOHP_eV": -3.35, "ICOBI": 0.54}}], "lowest_and_highest_added_atom_over_the_starting_top_Å": [0.71, 2.61], "mean_distance_to_the_nearest_like_added_atom_Å": {"Cl": 3.85}, "the_surface's_atoms": [{"atoms": "7 Ge, bonded to 1 Cl of the added atoms", "rise_Å": -0.05, "Bader_charge_e": [-0.04, 0.46], "change_of_Löwdin_charge_e": 0.31, "back_bonds_an_atom": {"before": 3.9, "kept": 3.0, "broken": 0.9}, "kept_back_bonds": {"to": "Ge", "length_Å": [2.496, 2.454], "ICOHP_eV": [-4.76, -5.19], "ICOBI": [0.852, 0.86]}}, {"atoms": "1 Ge, bonded to 2 Cl of the added atoms", "rise_Å": 0.86, "Bader_charge_e": [0.14, 0.73], "change_of_Löwdin_charge_e": 0.39, "back_bonds_an_atom": {"before": 4.0, "kept": 0.0, "broken": 4.0, "new": {"Ge": 2.0}}}], "broken_back_bonds_in_the_cell": 8}, "levels_eV": {"about": "The edges are the highest filled and lowest empty levels on the mesh, from the vacuum over the top face. The whole slab's are often states of its untreated back, so the upper half's take only levels with a third or more of their weight above about the starting slab's middle, and can jump by 1 eV or more as a level crosses that share. They are a thin slab's, which may be surface states, and aren't the bulk's ionisation energy or electron affinity.", "edges": {"r²SCAN+rVV10": {"before": {"whole_slab": [-4.66, -4.32], "upper_half": [-4.66, -4.32]}, "after": {"whole_slab": [-5.57, -4.97], "upper_half": [-5.57, -4.97]}}, "HSE06": {"before": {"whole_slab": [-4.73, -4.1], "upper_half": [-4.73, -4.1]}, "after": {"whole_slab": [-5.74, -4.8], "upper_half": [-5.74, -4.8]}}}, "rise_of_the_vacuum_level_over_the_held_atoms'_potential": {"r²SCAN+rVV10": 0.83, "RPBE": 0.87, "rev-vdW-DF2": 0.86, "HSE06": 0.93}}, "other_structures": {"others_that_r²SCAN+rVV10_relaxed_to_within_0.01_to_0.2_eV_a_cell": 5, "some_with_other_sites_or_bonds (which needn't be the next lowest)": [{"r²SCAN+rVV10_energy_above_this_one_eV_a_cell": 0.1, "added_atoms": "7 Cl bonded to 1 Ge; 1 Cl bonded to 2 Ge. Broken bonds of the surface's own: 9. New ones: 3."}]}, "structure": {"about": "Relaxed in r²SCAN+rVV10, in Cartesian Å, and without its 60 deepest atoms.", "cell": [[13.856, 0.0, 0.0], [-6.928, 12.0, 0.0], [0.0, 0.0, 30.0]], "added": ["Cl -3.80 9.90 14.81", "Cl -6.91 11.98 13.04", "Cl -0.08 11.90 13.03", "Cl 3.43 2.01 13.03", "Cl 10.38 2.14 13.02", "Cl 3.45 9.89 13.00", "Cl 6.99 4.09 13.00", "Cl 7.65 8.18 12.92"], "others": ["Ge -3.19 6.16 13.36", "Ge -3.68 8.67 13.06", "Ge -0.79 6.16 12.46", "Ge 3.48 6.01 11.49", "Ge -3.52 9.93 10.91", "Ge -0.02 4.21 10.89", "Ge 13.83 0.04 10.87", "Ge -0.05 11.96 10.86", "Ge 3.39 2.06 10.85", "Ge 10.36 2.01 10.85", "Ge -3.44 6.02 10.84", "Ge 3.40 9.91 10.82", "Ge 6.92 4.04 10.82", "Ge 0.03 7.86 10.81", "Ge 7.01 7.99 10.67", "Ge 2.36 4.20 10.18", "Ge -1.15 2.11 10.17", "Ge 5.61 6.01 10.17", "Ge -1.18 9.90 10.15", "Ge -4.63 11.99 10.13", "Ge 2.38 7.79 10.12", "Ge 2.29 11.97 10.11", "Ge 5.74 2.01 10.11", "Ge 5.75 10.02 10.10", "Ge 9.23 4.02 10.06", "Ge -4.55 7.98 9.86", "Ge -1.22 6.00 9.74"]}, "beyond_DFT": {"method": "The RPA is exact exchange and the random-phase approximation's correlation on PBEsol's orbitals, in our DFT code, as single points without spin on the r²SCAN+rVV10 structures, and rSE adds renormalised single excitations. The slabs have one shifted k-point, or 2×2 where that needed a large correction, and 10 Å or more of vacuum, and the response a cutoff of 200 eV, with our DFT code's own corrections for the mesh and that cutoff. A 2×2 mesh moved three such energies by at most 2%, and six with large corrections by 1 to 22% (about 0.02 eV at most). 400 eV moved three on Si(100) by about 1%. These values haven't been checked against measurements.", "k_mesh": "1×1", "reaction": "1/2 Cl₂(g) → Cl(surface)", "mean_from_the_starting_surface_eV": {"RPA": -2.09, "RPA+rSE": -2.24}}, "run_times": ["r²SCAN+rVV10 relaxation of the starting surface in our DFT code, with other functionals' single points (87 atoms): 3,707 s on 16 vCPUs (Intel Xeon Platinum 8375C).", "r²SCAN+rVV10 relaxations of a gas in our DFT code, with other functionals' single points, 8 runs (1 to 5 atoms): 29 to 471 s each on 8 vCPUs (AMD EPYC).", "relaxations with the treatment undone, on the learned potential PET-MAD-S (1.6): 42 s on 16 vCPUs (AMD EPYC 9755).", "r²SCAN+rVV10 relaxations of the surfaces that products leave behind, in our DFT code, with other functionals' single points, 2 runs (86 to 93 atoms): 8,936 to 13,775 s each on 32 vCPUs (AMD EPYC 9755, Intel Xeon 6975P-C).", "HSE06 single points in our DFT code, from r²SCAN+rVV10's states, 2 runs (87 to 90 atoms): 128 to 257 s each on one H100.", "basin hopping on the learned potentials PET-MAD-XS and PET-MAD-S (1.6), 2 runs (95 atoms): 1,128 to 1,805 s each on 16 vCPUs (AMD EPYC, Intel Xeon).", "random changes to structures, with no calculation, 2 runs: 5 to 6 s each on 4 vCPUs (AMD EPYC).", "relaxations with a learned potential, and not DFT, 3 runs (95 atoms): 1 to 11 s each on one shared H100.", "r²SCAN+rVV10 relaxations of a coverage's candidates in our DFT code, with other functionals' single points (95 atoms): 7,663 s on 16 vCPUs (Intel Xeon 6975P-C).", "the RPA on PBEsol's orbitals, in our DFT code, 3 runs (2 to 95 atoms): 15 to 122 s each on one H100."]}